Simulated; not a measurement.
{"material": "amorphous SiO₂/largely crystalline HfO₂ with an oxide layer of 75% Yb and 25% Ta", "family": "dipole layers between amorphous silica and largely crystalline hafnia", "design": {"dopant": "Yb", "codopant": "Ta", "share": 25}, "added_cations_1e14_per_cm2": {"Ta": 1.81, "Yb": 5.44}, "method": "Learned potentials made this structure. NEP89 quenched the two films, and PET-MAD relaxed them, and then, with every mass set to 25 u, melted the middle of the stack at 5000 K, held it at 3200 K for 4.5 ps, cooled it to 1400 K in 9 ps and then to 100 K, and relaxed it. r²SCAN in VASP at 420 eV (PAW, Γ point, dipole correction) then relaxed it for up to 12 steps, towards 0.12 eV/Å. Atoms tagged 0 stayed where the potentials put them, and those tagged 2 moved as one body. A threshold shift is the vacuum step of a blank, which is the same stack with a layer of HfO₂, less this stack's. The learned potential is poor for open 4f shells, so it melted Lu in place of Yb, and only the DFT relaxation tells the two apart. There Yb is trivalent, with its 4f electrons held in the core, so their levels are left out of the gap. Our DFT code has no PAW file of Eu, Gd or Yb with 4f in the core, so VASP calculated these cells. The undoped ones are our DFT code's.", "check_against_measurements": "This method missed its check: for six elements, differences between mean shifts were 0.32 V off, where 0.25 was allowed and predicting no change gives 0.44. That supports a large change's direction, and not its size. The other quantities are unchecked. No measured shift was compared for Yb.", "limits": "There is no silicon channel, gate metal or fixed charge, and the layer was put at the interface by hand. The potentials have no explicit long-range electrostatics. PET-MAD's energies favour large dipoles more than r²SCAN's do, so it probably exaggerates differences between layers. The slab's free faces can set its gap. The melt's height is fixed by an assumed volume for each oxide, which the added thickness mostly repeats.", "note": "This is one small glass. Its step scatters from glass to glass by 0.6 to 1.2 V, depending on the layer, so only the mean of many is a prediction. A state's shares are of its weight inside VASP's PAW spheres, and another division would give other shares.", "zero_of_the_shifts": "The blank only adds HfO₂ to HfO₂, which should shift nothing, yet its vacuum step lies 0.26 ± 0.05 V from that of the stack with no layer, for an unknown cause. So the zero of these shifts is unsure by about that much, and those from the blank were mostly more negative than the measured ones.", "threshold_shift_of_all_cells_V": {"mean": 0.003, "standard_error": 0.075, "cells": 128, "mean_from_the_stack_with_no_layer": 0.268}, "r2SCAN": {"vacuum_step_hafnia_less_silica_eV": -0.885, "slab_gap_eV": 4.037, "highest_filled_state_shares": {"O": 0.89, "Si": 0.0, "Hf": 0.01, "Yb": 0.08, "Ta": 0.02}, "lowest_empty_state_shares": {"O": 0.13, "Si": 0.0, "Hf": 0.33, "Yb": 0.05, "Ta": 0.49}, "threshold_shift_V": -0.956, "largest_force_left_eV_per_angstrom": 0.084, "dopants": {"Ta": {"effective_coordination_number": 5.32, "oxygen_bond_angstrom": 1.968, "share_of_its_oxygens_on_Si": 0.0, "share_of_its_oxygens_on_Hf": 0.73}, "Yb": {"effective_coordination_number": 5.25, "oxygen_bond_angstrom": 2.228, "share_of_its_oxygens_on_Si": 0.61, "share_of_its_oxygens_on_Hf": 0.39}}, "Si_O_Si_bridges": 40, "oxygens_on_one_Si": 16, "O_O_bonds": 0}, "structure_from_the_learned_potentials": {"cell_angstrom": [10.5, 10.5, 30.0], "elements": "O Si O Si O O Si Si O Si O Si O O O O Si O O O O Si Si O O O Si O O O O O Si O O O O Si O O O O Si O O Si Si Si O O O Si O O Si O O O O O O Si Si O O O O O Si Si Si Si O Hf O O Hf O O O Hf Hf O O O Hf O Hf O Hf O O Hf O O O O Hf O O O O O Hf Hf O O Hf Hf O O Hf Hf O Hf O O Hf O O O O O O O O Hf O Hf O Hf O O O O O O Hf O O O Hf Hf Hf Yb O O O O O Yb Yb Ta O Ta O Yb O Yb O O O O Yb O O", "tags": "0011100001111100010101111001100101010111011010111111001101100000000000111122222221121211112122221211111121212222222221211112222111221212111121111111111111111111111111", "positions_angstrom": [[10.264, 2.8, 5.761], [2.263, 7.018, 7.305], [2.464, 4.342, 13.36], [4.704, 9.579, 12.825], [4.464, 7.296, 10.826], [3.798, 2.827, 8.55], [10.419, 5.594, 7.8], [8.931, 3.667, 6.269], [3.517, 6.931, 6.302], [5.663, 6.406, 11.499], [7.493, 0.217, 10.674], [3.632, 2.189, 10.042], [9.132, 1.985, 9.976], [2.19, 8.797, 10.842], [2.628, 7.058, 8.886], [5.298, 7.05, 8.126], [6.586, 6.3, 8.718], [5.9, 10.352, 13.638], [7.691, 7.498, 8.783], [9.131, 7.933, 10.983], [1.378, 5.684, 7.122], [6.307, 1.132, 14.575], [2.434, 9.765, 14.471], [0.415, 9.229, 17.027], [8.452, 8.94, 16.53], [4.754, 1.205, 6.609], [3.985, 2.627, 6.946], [5.123, 9.738, 11.258], [5.129, 1.617, 10.373], [5.816, 10.239, 8.579], [1.142, 0.468, 6.391], [5.085, 5.438, 12.653], [9.658, 3.0, 8.831], [1.57, 8.452, 14.076], [2.437, 2.69, 6.397], [0.613, 4.126, 11.609], [10.167, 6.987, 8.577], [8.463, 7.654, 12.467], [2.546, 0.972, 10.319], [4.541, 8.13, 13.52], [7.506, 3.908, 5.483], [2.348, 6.116, 11.468], [5.923, 0.189, 10.189], [3.308, 9.922, 7.701], [7.887, 1.352, 14.367], [5.055, 7.336, 6.539], [1.484, 10.215, 10.318], [9.097, 8.011, 9.351], [6.319, 5.672, 10.188], [3.316, 10.383, 13.229], [9.097, 9.625, 9.051], [2.163, 4.437, 11.731], [1.452, 8.335, 6.797], [1.031, 9.946, 8.797], [2.888, 7.344, 10.461], [0.014, 0.06, 11.01], [5.306, 8.948, 6.315], [3.2, 3.474, 10.94], [8.343, 8.694, 13.729], [5.923, 6.235, 5.673], [10.247, 4.506, 8.983], [1.723, 9.815, 7.376], [6.281, 4.722, 6.244], [6.855, 5.044, 7.734], [4.933, 3.802, 6.316], [8.547, 2.899, 7.652], [9.44, 5.187, 6.579], [0.447, 2.175, 8.246], [0.943, 2.064, 6.676], [4.836, 10.209, 7.273], [9.432, 9.211, 17.803], [9.075, 0.344, 10.176], [2.876, 9.606, 18.832], [2.06, 10.41, 17.119], [0.656, 6.438, 24.453], [0.651, 8.879, 24.515], [9.405, 2.492, 24.092], [2.401, 6.487, 22.495], [4.151, 6.436, 24.452], [2.402, 1.239, 22.511], [2.402, 7.733, 24.084], [5.601, 1.932, 17.324], [0.2, 2.935, 14.586], [9.402, 9.212, 22.702], [6.487, 2.619, 19.16], [5.904, 2.491, 24.092], [2.08, 4.06, 19.557], [8.104, 3.919, 18.484], [0.64, 5.905, 20.868], [2.448, 5.907, 19.996], [5.899, 6.491, 22.494], [1.627, 1.408, 18.586], [0.655, 5.074, 22.977], [2.402, 3.957, 22.695], [7.653, 8.88, 24.517], [0.653, 3.636, 24.511], [9.618, 3.77, 16.997], [9.402, 7.735, 24.085], [4.158, 5.461, 15.457], [4.294, 10.256, 20.88], [4.493, 3.819, 17.658], [9.399, 8.201, 19.105], [6.546, 5.43, 18.464], [9.387, 6.597, 20.283], [4.153, 10.326, 22.993], [0.626, 0.094, 20.851], [9.405, 6.487, 22.498], [8.847, 2.796, 15.323], [7.654, 10.327, 22.995], [5.904, 3.962, 22.698], [7.654, 1.194, 24.47], [2.403, 2.489, 24.093], [0.653, 10.326, 22.994], [9.406, 3.957, 22.693], [7.656, 5.074, 22.974], [0.656, 1.192, 24.469], [4.151, 8.878, 24.513], [9.348, 0.955, 20.238], [4.154, 1.192, 24.468], [5.421, 8.152, 17.125], [4.187, 5.202, 20.894], [1.523, 6.274, 18.182], [9.234, 0.201, 18.415], [5.904, 9.216, 22.705], [7.656, 3.636, 24.508], [5.903, 1.243, 22.511], [5.902, 7.734, 24.084], [6.191, 8.07, 20.07], [5.786, 1.235, 20.388], [7.561, 0.278, 20.845], [4.152, 5.073, 22.976], [2.402, 9.212, 22.702], [7.721, 5.446, 20.808], [9.404, 1.238, 22.512], [9.114, 2.789, 19.772], [7.651, 6.439, 24.448], [7.235, 3.023, 16.734], [2.505, 0.584, 20.277], [3.504, 1.591, 16.83], [3.859, 2.059, 19.789], [4.152, 3.635, 24.509], [5.198, 6.109, 17.066], [4.856, 8.881, 18.879], [5.862, 6.168, 20.298], [10.363, 4.76, 13.458], [9.569, 6.583, 16.463], [5.618, 0.255, 18.596], [4.138, 6.824, 18.953], [6.133, 0.425, 16.046], [1.622, 0.587, 15.077], [2.269, 2.737, 14.954], [6.704, 8.634, 15.381], [0.326, 5.394, 17.017], [3.208, 9.349, 15.865], [2.853, 3.029, 18.217], [6.928, 7.188, 12.177], [10.094, 7.957, 14.983], [8.266, 4.22, 14.15], [6.072, 4.672, 14.344], [9.515, 5.391, 18.765], [1.039, 5.859, 15.134], [6.559, 6.383, 15.603], [9.531, 6.657, 13.176], [3.029, 6.485, 13.996], [5.431, 2.512, 14.61], [1.8, 3.757, 16.773]]}, "structure_after_r2SCAN": {"cell_angstrom": [10.5, 10.5, 30.0], "elements": "O Si O Si O O Si Si O Si O Si O O O O Si O O O O Si Si O O O Si O O O O O Si O O O O Si O O O O Si O O Si Si Si O O O Si O O Si O O O O O O Si Si O O O O O Si Si Si Si O Hf O O Hf O O O Hf Hf O O O Hf O Hf O Hf O O Hf O O O O Hf O O O O O Hf Hf O O Hf Hf O O Hf Hf O Hf O O Hf O O O O O O O O Hf O Hf O Hf O O O O O O Hf O O O Hf Hf Hf Yb O O O O O Yb Yb Ta O Ta O Yb O Yb O O O O Yb O O", "tags": "0011100001111100010101111001100101010111011010111111001101100000000000111122222221121211112122221211111121212222222221211112222111221212111121111111111111111111111111", "positions_angstrom": [[10.264, 2.8, 5.761], [2.263, 7.018, 7.305], [2.518, 4.414, 13.281], [4.765, 9.644, 12.734], [4.51, 7.339, 10.774], [3.798, 2.827, 8.55], [10.419, 5.594, 7.8], [8.931, 3.667, 6.269], [3.517, 6.931, 6.302], [5.701, 6.458, 11.466], [7.517, 0.22, 10.652], [3.667, 2.198, 10.042], [9.14, 1.992, 9.976], [2.236, 8.837, 10.819], [2.628, 7.058, 8.886], [5.298, 7.05, 8.126], [6.586, 6.3, 8.718], [5.986, 10.44, 13.477], [7.691, 7.498, 8.783], [9.167, 8.022, 10.911], [1.378, 5.684, 7.122], [6.412, 1.254, 14.353], [2.518, 9.873, 14.35], [0.524, 9.371, 16.821], [8.568, 9.092, 16.328], [4.754, 1.205, 6.609], [3.985, 2.627, 6.946], [5.15, 9.728, 11.166], [5.166, 1.633, 10.37], [5.816, 10.239, 8.579], [1.142, 0.468, 6.391], [5.106, 5.509, 12.615], [9.658, 3.0, 8.831], [1.679, 8.553, 13.945], [2.437, 2.69, 6.397], [0.692, 4.179, 11.492], [10.167, 6.987, 8.577], [8.518, 7.73, 12.38], [2.558, 1.003, 10.31], [4.624, 8.211, 13.448], [7.506, 3.908, 5.483], [2.408, 6.17, 11.443], [5.957, 0.209, 10.159], [3.308, 9.922, 7.701], [7.97, 1.521, 14.073], [5.055, 7.336, 6.539], [1.502, 10.241, 10.31], [9.103, 8.052, 9.289], [6.34, 5.669, 10.183], [3.401, 10.486, 13.11], [9.095, 9.668, 8.984], [2.237, 4.487, 11.658], [1.452, 8.335, 6.797], [1.031, 9.946, 8.797], [2.931, 7.394, 10.436], [0.026, 0.069, 10.994], [5.306, 8.948, 6.315], [3.282, 3.501, 10.924], [8.43, 8.818, 13.588], [5.923, 6.235, 5.673], [10.247, 4.506, 8.983], [1.723, 9.815, 7.376], [6.281, 4.722, 6.244], [6.855, 5.044, 7.734], [4.933, 3.802, 6.316], [8.547, 2.899, 7.652], [9.44, 5.187, 6.579], [0.447, 2.175, 8.246], [0.943, 2.064, 6.676], [4.836, 10.209, 7.273], [9.543, 9.39, 17.591], [9.093, 0.351, 10.157], [2.98, 9.8, 18.637], [2.129, 10.579, 16.955], [0.805, 6.725, 24.173], [0.8, 9.166, 24.235], [9.554, 2.778, 23.812], [2.55, 6.774, 22.214], [4.3, 6.724, 24.172], [2.551, 1.526, 22.23], [2.55, 8.02, 23.804], [5.696, 2.111, 17.052], [0.28, 3.028, 14.417], [9.551, 9.499, 22.422], [6.615, 2.796, 18.854], [6.053, 2.778, 23.812], [2.243, 4.29, 19.328], [8.197, 4.11, 18.212], [0.784, 6.101, 20.61], [2.58, 6.14, 19.742], [6.048, 6.778, 22.214], [1.742, 1.601, 18.368], [0.804, 5.361, 22.696], [2.551, 4.244, 22.415], [7.802, 9.167, 24.237], [0.802, 3.923, 24.231], [9.702, 3.907, 16.768], [9.551, 8.022, 23.805], [4.286, 5.609, 15.319], [4.442, 10.506, 20.63], [4.622, 3.983, 17.411], [9.51, 8.387, 18.891], [6.669, 5.622, 18.255], [9.529, 6.778, 20.03], [4.302, 10.613, 22.713], [0.766, 0.349, 20.605], [9.554, 6.774, 22.218], [8.937, 2.898, 15.118], [7.803, 10.614, 22.715], [6.053, 4.249, 22.417], [7.803, 1.481, 24.19], [2.552, 2.776, 23.813], [0.802, 10.613, 22.713], [9.555, 4.244, 22.413], [7.805, 5.361, 22.694], [0.805, 1.479, 24.189], [4.3, 9.165, 24.233], [9.491, 1.191, 19.984], [4.303, 1.479, 24.188], [5.555, 8.338, 16.892], [4.325, 5.477, 20.636], [1.64, 6.472, 17.944], [9.368, 0.395, 18.18], [6.053, 9.503, 22.425], [7.805, 3.923, 24.227], [6.052, 1.53, 22.23], [6.051, 8.021, 23.804], [6.279, 8.325, 19.798], [5.936, 1.434, 20.108], [7.71, 0.521, 20.581], [4.301, 5.36, 22.696], [2.551, 9.499, 22.422], [7.849, 5.714, 20.568], [9.552, 1.525, 22.232], [9.213, 3.002, 19.502], [7.8, 6.726, 24.168], [7.289, 3.267, 16.433], [2.647, 0.803, 20.05], [3.598, 1.757, 16.601], [3.996, 2.258, 19.528], [4.301, 3.922, 24.229], [5.327, 6.305, 16.874], [4.95, 9.093, 18.601], [5.998, 6.431, 20.052], [10.451, 4.871, 13.326], [9.647, 6.71, 16.261], [5.707, 0.456, 18.336], [4.259, 7.039, 18.687], [6.315, 0.581, 15.844], [1.672, 0.688, 14.918], [2.347, 2.811, 14.788], [6.816, 8.786, 15.194], [0.428, 5.534, 16.822], [3.308, 9.514, 15.746], [2.978, 3.221, 17.996], [6.987, 7.228, 12.12], [10.198, 8.092, 14.825], [8.378, 4.34, 13.977], [6.203, 4.773, 14.258], [9.633, 5.543, 18.541], [1.126, 6.01, 14.94], [6.695, 6.529, 15.434], [9.608, 6.756, 13.068], [3.112, 6.558, 13.888], [5.495, 2.609, 14.428], [1.886, 3.92, 16.556]]}, "run_times": ["melt and quench of 2 cells with the learned potential PET-MAD, 64 runs (166 atoms): 2,061 to 5,567 s each on 4 vCPUs (AMD EPYC, Intel Xeon).", "r²SCAN relaxation in VASP, 128 runs (166 atoms): 935 to 7,889 s each on 16 vCPUs (AMD EPYC, Intel Xeon).", "HSE06 single point in VASP, 4 runs (166 atoms): 1,552 to 1,945 s each on 16 vCPUs (AMD EPYC)."]}